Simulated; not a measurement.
{"formula": "La2Rh5C3", "space_group": "P4/mbm", "property": "optical response and colour of a metal", "method": {"name": "r²SCAN", "program": "dft", "known_error": "In our tests on 21 metals, its reflectance near 633 nm missed the measured one by 4 percentage points in the median, but by 19 to 28 in copper, TiN and AuAl₂, and in an earlier test by 38 in VN."}, "notes": ["The spectrum is that of independent particles, without local fields or spin–orbit coupling. The free electrons' damping isn't calculated, but taken as 0.1 eV. The transitions between bands are smeared by 0.1 eV, and their lifetimes, which would smooth peaks and dips, are left out.", "A reflectance is a flat surface's at normal incidence, and the colour is that of its mirror reflection in daylight. They and ε are means over polarisations. The film is free-standing and has that mean ε, and the sunlight is AM1.5G. The sphere is far smaller than the wavelength, and a value for a range is a mean over photon energy.", "r²SCAN misplaces the f levels of La, so the transitions from or to them are unreliable.", "The lowest plasmon is taken as the first energy at which ε₁ rises through zero with an ε₂ under 2, or under 5 if that zero is sharp. The strongest peak of energy loss can lie far higher. Over 8 eV ε₁ often grazes zero, so the plasmon can be many eV wide, and another zero could have counted. Its energy hasn't been tested against measurement."], "values": {"unscreened_plasma_energy_of_free_electrons_eV": 2.28, "least_unscreened_plasma_energy_over_polarisations_eV": 2.17, "polarisation_of_plasmon_and_onset": "along c", "lowest_plasmon_eV": 10.82, "interband_onset_eV": null, "reflectance_percent": {"450 nm": 46, "550 nm": 48, "633 nm": 53, "650 nm": 54}, "permittivity_at_633_nm": {"ε1": 0.68, "ε2": 20}, "interband_ε2": {"0.5 eV": 61, "0.75 eV": 36, "1 eV": 32, "1.25 eV": 24, "1.5 eV": 20, "2 eV": 19, "3 eV": 11, "5 eV": 8.0}, "colour_CIELAB": {"L*": 76, "a*": 1, "b*": 4, "C*": 4}, "sunlight_absorbed_by_an_opaque_piece_percent": 47, "daylight_through_a_10_nm_film_percent": 27, "width_of_hyperbolic_range_eV": 0.0, "absorption_of_a_small_sphere_in_water_um2_per_um3": {"400 to 700 nm": 16, "700 to 1350 nm": 5.4}, "mean_interband_ε2_from_800_to_2500_nm": 32}, "structure": {"cell": {"a": 8.838, "c": 4.076}, "sites": [["La", "4g", 0.1625, 0.6625, 0], ["Rh", "2a", 0, 0, 0], ["Rh", "8j", 0.0757, 0.2158, 0.5], ["C", "2b", 0, 0, 0.5], ["C", "4h", 0.4465, 0.9465, 0.5]], "relaxed_in": "r²SCAN", "starting_structure": "a guess, made by putting other elements into another crystal's structure, and relaxing or resizing it with learned potentials"}, "ground_state": {"method": "r²SCAN", "program": "dft", "energy_above_hull_meV_per_atom": 0, "magnetic_order": "none"}, "notes_on_the_results": {"notes": ["The free electrons' plasma energy is 2.28 eV (2.2 across c and 2.5 along c). The plasmon is given for light polarised along c, where the crystal conducts best. That polarisation's ε₁ first rises through zero at 0.91 eV, but with an ε₂ of 14 that is too damped to count as a plasmon. The lowest zero that is sharp, or has little loss, is the plasmon at 10.82 eV.", "For light polarised along c, the ε₂ of the transitions between bands is already over 1 at 0.3 eV, the lowest energy that is looked at, so no onset is given. A clear window, in which it stays under 1 just above the plasmon, is looked for only where the plasmon lies under 5 eV.", "At 633 nm, by axis, ε is −1.5 + 20i across c and 5.0 + 20i along c. Depending on the polarisation, it reflects 55% across c and 51% along c, a contrast of 4 points.", "The absorption of a small sphere of it in water has no strong, clear peak between 0.5 and 5 eV, but rises to 57 μm² per μm³ by 5 eV. The sphere's plasmon needs ε₁ near −3.5 and a small ε₂.", "From 6.12 eV to 6.79 eV, ε₁ is negative for one polarisation and positive for another, and that is the widest of several such stretches. But to count as hyperbolic it has to be larger in size than ε₂ in both, and no such range is 0.05 eV wide. Within that stretch it comes nearest at 6.68 eV, where ε is −0.95 + 6.1i across c and 0.43 + 6.2i along c."]}, "run_times": {"this_property": ["r²SCAN single point with independent-particle optics (20 atoms, 192 k-points, 96-point k-mesh for the optics, 314 bands, k·p interpolation between the k-points): 6.7 min on 4 vCPUs (Intel Xeon)."]}}